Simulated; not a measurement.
{"formula": "MgRhPd2B", "space_group": "P4/mmm", "property": "orbital make-up of the electronic states", "method": {"name": "r²SCAN, with Löwdin's projections of the states", "program": "our DFT code", "known_error": "In our tests on 61 crystals, our DFT code and VASP agreed within 0.05 eV on a centre and 1 point on a share nine times in ten, but another choice of orbitals often changes a share by 10 to 60% of itself, and typically moves a centre by 0.1 eV, or by 0.3 for an early metal's d and 0.7 for a metal's p."}, "notes": ["Our DFT code projects the states on free atoms' orbitals, made orthogonal by Löwdin's method, and our own script averages over energy, so counts and shares are approximate.", "A shell's centre is the mean energy of the middle 80% of its filled states, over all its element's atoms, and its marks are the means around their 10% and 90% points. Its count includes its share of the bonds, so a formally empty shell has one too.", "Energies are from the Fermi level, and states are counted down to −12 eV, or −17 for B 2p. A shell may have gaps between its marks, so its centre is a mean and needn't be a level. Weight in a distant band can pull a mark far out, and the centre too.", "Densities of states are of both spins, and are converged to about 5%, except beside narrow peaks and in dips. Those at the Fermi level are averaged over about 0.1 eV, so beside a steep edge they take in its tail.", "The rest of the states lies in shells that aren't named, such as most elements' outer s, or in no orbital, as between the atoms. Most metals' empty p shells aren't projected on, so their neighbours' counts and shares take in part of that weight."], "structure": {"cell": {"a": 4.144, "c": 4.07}, "sites": [["Mg", "1a", 0, 0, 0], ["Rh", "1c", 0.5, 0.5, 0], ["Pd", "2e", 0, 0.5, 0.5], ["B", "1d", 0.5, 0.5, 0.5]], "relaxed_in": "r²SCAN", "starting_structure": "a calculated one from the Alexandria database"}, "values": {"filled_shells": {"Rh 4d": {"electrons_per_atom": 8.5, "centre_eV": -2.24, "lower_mark_eV": -5.1, "upper_mark_eV": -0.8}, "Pd 4d": {"electrons_per_atom": 9.3, "centre_eV": -3.29, "lower_mark_eV": -5.4, "upper_mark_eV": -1.3}, "B 2p": {"electrons_per_atom": 2.4, "centre_eV": -4.61, "lower_mark_eV": -6.5, "upper_mark_eV": -1.2}}, "states_at_the_fermi_level_per_eV_per_atom": 0.045, "mean_states_per_eV_per_atom_in_ranges_from_the_fermi_level": {"−1.5 to 0 eV": 0.9, "−0.3 to 0 eV": 0.12, "0 to 0.3 eV": 0.048, "0 to 1.5 eV": 0.28}, "shares_at_the_fermi_level_percent": {"Rh 4d": 31, "Pd 4d": 30, "B 2p": 8, "the rest": 30}, "states_at_the_fermi_level_per_eV_per_atom_of_its_element": {"Rh 4d": 0.07, "Pd 4d": 0.034, "B 2p": 0.019}}, "ground_state": {"method": "r²SCAN", "program": "our DFT code", "energy_above_hull_meV_per_atom": 68, "magnetic_order": "none"}, "notes_on_the_results": {"notes": ["Within 1.5 eV of the Fermi level the density of states, per eV and atom and averaged over about 0.1 eV, is highest (1.55) at −1.20 eV. It stays above half of that from −1.78 to −0.48 eV, which reaches beyond those 1.5 eV. Within 1.5 eV of the Fermi level it is lowest (0.026) at +0.05 eV."]}, "run_times": {"this_property": ["Our DFT code, r²SCAN single point with density of states (5 atoms, 9×9×9 k-mesh, 16×16×16 k-mesh for the density of states): 21 s on 4 vCPUs (AMD EPYC)."]}}